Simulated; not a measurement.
{"formula": "CsRb2Tl3Cl6", "space_group": "C2/m", "property": "relaxed structure and formation energy", "method": {"name": "r²SCAN+rVV10", "program": "our DFT code"}, "notes": ["A learned potential took the relaxation's first steps, and DFT finished it. No distortion of lower symmetry was looked for, except any that an order of spins or orbitals brings, so the crystal may be unstable against one.", "The values with spin–orbit coupling rest on a further run, with no atom moved. All the others leave it out. In our tests on six compounds, our DFT code and VASP differed by 0.01 eV per atom on average in the coupling's effect on the formation energy.", "The hull is built from a list of measured and predicted phases of these elements, in the same method. Most of those were relaxed by a learned potential and then loosely by DFT, which in a few left the potential's cell as it was.", "Without spin–orbit coupling, which lowers free atoms of Tl, Pb, Bi and Po, the cohesive energy is too high.", "A label such as Tl1 counts that element's sites, in the structure's order.", "The formation energy is relative to bcc Cs, bcc Rb, hcp Tl and Cl₂ molecules.", "Our list of phases has no other structure of this formula, so none was compared.", "Without spin–orbit coupling, the gap in r²SCAN+rVV10 of a halide of Tl or Pb is typically about 10% too narrow.", "With spin–orbit coupling a gap in r²SCAN+rVV10 is usually too narrow, so it needn't be nearer the real one than the gap without."], "values": {"formation_energy_eV_per_atom": -1.724, "energy_above_hull_meV_per_atom": 34, "cohesive_energy_eV_per_atom": 3.17, "band_gap_eV": 3.72, "gap_is_direct": false, "least_direct_gap_eV": 3.86, "density_g_per_cm3": 4.52, "volume_Å3_per_atom": 34.6, "magnetic_order": "none", "formation_energy_with_spin_orbit_eV_per_atom": -1.679, "band_gap_with_spin_orbit_eV": 3.53, "least_direct_gap_with_spin_orbit_eV": 3.67, "dimensions_of_bonding": 3, "is_polar": false, "nearest_neighbours_Å": {"Tl–Cl": 3.11, "Rb–Cl": 3.24, "Cs–Cl": 3.36}, "neighbours": {"Cs": "6 Cl (4 at 3.36 and 2 at 3.42 Å) [CsCl₆ octahedron, angles 87 to 93°]", "Rb": "6 Cl (2 at 3.24 and 4 at 3.28 Å) [RbCl₆ octahedron, angles 86 to 93°]", "Tl1": "6 Cl (4 at 3.16 and 2 at 3.25 Å) [TlCl₆ octahedron, angles 86 to 94°]", "Tl2": "6 Cl at 3.11 to 3.30 Å [TlCl₆ octahedron, angles 87 to 96°]", "Cl1": "3 Tl (2 at 3.21 and 1 at 3.25 Å) and 3 Rb (1 at 3.24 and 2 at 3.28 Å)", "Cl2": "3 Tl (1 at 3.11 and 2 at 3.28 Å), 2 Rb at 3.28 Å and 1 Cs at 3.42 Å", "Cl3": "3 Tl (2 at 3.16 and 1 at 3.30 Å), 1 Rb at 3.24 Å and 2 Cs at 3.36 Å"}, "lowest_mixture_of_other_formulas": [{"formula": "TlCl", "space_group": "Pm-3m", "share_of_atoms": 0.5, "formation_energy_eV_per_atom": -1.214, "structure_is_from": "the Materials Project"}, {"formula": "RbCl", "space_group": "Pm-3m", "share_of_atoms": 0.333, "formation_energy_eV_per_atom": -2.282, "structure_is_from": "the Materials Project"}, {"formula": "CsCl", "space_group": "Pm-3m", "share_of_atoms": 0.167, "formation_energy_eV_per_atom": -2.341, "structure_is_from": "the Materials Project"}], "energy_above_that_mixture_meV_per_atom": 34}, "structure": {"cell": {"a": 19.996, "b": 4.617, "c": 9.203, "beta": 102.21}, "sites": [["Cs", "2a", 0, 0, 0], ["Rb", "4i", 0.3321, 0, 0.6587], ["Tl", "2c", 0, 0, 0.5], ["Tl", "4i", 0.3339, 0, 0.1638], ["Cl", "4i", 0.1663, 0, 0.5935], ["Cl", "4i", 0.1749, 0, 0.0924], ["Cl", "4i", 0.4977, 0, 0.7331]], "relaxed_in": "r²SCAN+rVV10", "before_relaxation": {"source": "a calculated one from the Alexandria database", "space_group": "C2/m", "cell": {"a": 20.516, "b": 4.721, "c": 9.401, "beta": 102.68}, "sites": [["Cs", "2a", 0, 0, 0], ["Rb", "4i", 0.3314, 0, 0.6624], ["Tl", "2c", 0, 0, 0.5], ["Tl", "4i", 0.3312, 0, 0.1667], ["Cl", "4i", 0.1651, 0, 0.5866], ["Cl", "4i", 0.1729, 0, 0.0885], ["Cl", "4i", 0.4977, 0, 0.7311]]}}, "notes_on_the_results": {"notes": ["Through its 6 Cl, each Tl shares edges with 6 Tl. That count leaves out Cs and Rb.", "The RbCl in the mixture lies 5 meV per atom below its usual form, which is in space group Fm-3m (COD 9009736).", "No moments survive from a start with parallel spins.", "The band gap is indirect, from the zone-boundary point k = (0.5, 0.5, −0.5) to the zone-boundary point k = (1, 0, −0.5). The least direct gap lies at the zone-boundary point k = (1, 0, −0.5). Here k is in the reciprocal axes of the conventional cell."], "on_the_method": {"known_error": "On compounds with a large volume per atom in our tests, it missed measured formation enthalpies by 0.06 eV per atom and volumes by 1.7% on average. Its competing phases and elements may have used any of our builds. Put on one zero, their energies agreed within 0.13 meV per atom in nine of ten, but about one magnetic run in fifty ended in another state."}}, "run_times": {"relaxation_and_ground_state": ["The learned potential PET-MAD, first guess at the structure, which DFT may not use (12 atoms): 13 s on 4 vCPUs (AMD EPYC).", "Our DFT code, r²SCAN+rVV10 single point, 2 runs (12 atoms, 25 k-points): 9 s and 18 s (spin-polarised) on 4 vCPUs (Intel Xeon).", "Our DFT code, r²SCAN+rVV10 relaxation, 2 runs (12 atoms): 11 s (25 k-points, 7 steps) and 12 s (96 k-points, 2 steps) on 16 vCPUs.", "Our DFT code, r²SCAN+rVV10 single point with band energies, 2 runs (12 atoms, 25 k-points): 11 s (bands at 34 k-points) and 16 s (bands at 79 k-points) on 16 vCPUs.", "Our DFT code, r²SCAN+rVV10 single point with band energies (12 atoms, 25 k-points, bands at 17 k-points): 14 s on 4 vCPUs (Intel Xeon).", "Our DFT code, r²SCAN+rVV10+SOC single point with band energies, 2 runs (12 atoms, 25 k-points): 17 s (bands at 12 k-points) and 23 s (with a search for the band edges over many further k-points) on 16 vCPUs (Intel Xeon).", "Together these used 28 vCPU-minutes."]}}